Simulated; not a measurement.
{"material": "amorphous Si₆₀Zn₄₀ oxide", "family": "silicate glasses and oxynitrides", "design": {"base": "Zn", "second": "Si", "second_percent": 60, "third": null, "third_percent": 0, "fourth": null, "fourth_percent": 0, "nitrogen": 0}, "nominal_atomic_percent": {"O": 61.54, "Si": 23.08, "Zn": 15.38}, "method": "One cell of this glass, which learned potentials quenched from the melt and DFT then relaxed. One cell's values scatter about the glass's. Springs kept the hot anions from pairing. So fast a quench leaves more disorder than a real glass has, and the composition may really crystallise or unmix. VASP then calculated the cells in r²SCAN+rVV10 at one k-point, without spin. A cell counts as relaxed if no force is over 0.15 eV/Å. A learned potential proposes how the ions follow a strain or a field, and directions in which it slides are pinned. That can leave one cell's modulus a fifth too high. The moduli are Voigt's averages, an upper bound. Neighbours are counted within 1.32 times the cation's usual distance to its three nearest anions, and their means are over the cations. The mean bond length averages each kind of bond's median. The formation energy is from the elements' crystals and molecules, whose runs had their own cutoff and k-meshes, with no correction. The electrons' responses are plain r²SCAN's. The spectrum is of independent electrons on a finer mesh, with the empty bands raised by HSE06's shift. Tauc's line is fitted where α is 30,000 to 200,000 per cm, and no gap is given where it ends well below the cells' lowest transitions. The index is at 633 nm, from ε∞ in a finite field, with that spectrum's dispersion.", "check_against_measurements": {"summary": "Against measurements on dense films and bulk glasses of oxides and oxynitrides, this method's mean error, and its root-mean-square error in a change, were: density 1% low and 5% (45 cases); Young's modulus 18% low and 21% (29 cases); index 1% high and 3% (34 cases); dielectric constant κ 3% low and 37% (76 cases); Tauc gap 13% low and 23% (31 cases, and 1 with no value). Over amorphous materials of all sorts, they were 1% high and 2% for 50 bond lengths, and 1% high and 13% for 53 coordination numbers. No formation energy or thermal conductivity was compared.", "properties": {"density": {"bar": "met", "least_change_taken_as_resolved": "12%"}, "Young's modulus": {"bar": "missed, with an error in a change of 21% (23% among films), against a bar of 11% and 64% for predicting no change", "least_change_taken_as_resolved": "26%"}, "refractive index": {"bar": "missed, with an error in a change of 4.1% among films, against a bar of 3.5% and 19% for predicting no change", "least_change_taken_as_resolved": "7%"}, "dielectric constant κ": {"bar": "missed, with an error in a change of 37% (45% among films), against a bar of 15% and 90% for predicting no change", "least_change_taken_as_resolved": "57%"}, "Tauc gap": {"bar": "missed, with an error in a change of 23%, against a bar of 9% and 39% for predicting no change", "least_change_taken_as_resolved": "26%"}, "mean bond length": {"bar": "missed, with an error in a change of 2.7% among films, against a bar of 2% and 22% for predicting no change", "least_change_taken_as_resolved": "4%"}, "mean coordination number": {"bar": "missed, with an error in a change of 13% (15% among films), against a bar of 10% and 69% for predicting no change", "least_change_taken_as_resolved": "17%"}}}, "atoms_in_the_cell": {"O": 61, "Si": 23, "Zn": 15}, "density_g_per_cm3": 3.06, "youngs_modulus_gpa": 55.097, "mean_coordination": 4.026, "mean_bond_length_angstrom": 1.773, "formation_energy_ev_per_atom": -2.503, "static_dielectric_constant": 5.835, "refractive_index": 1.573, "bulk_modulus_gpa": 38.956, "shear_modulus_gpa": 21.79, "electronic_dielectric_constant": 2.437, "hse06_gap_between_levels_at_gamma_ev": 4.262, "failures": [], "structure_from_the_learned_potential": {"cubic_cell_side_angstrom": 11.291, "positions_angstrom": {"O": [[4.509, 5.566, 10.688], [1.07, 0.175, 9.262], [5.646, 9.829, 9.889], [1.54, 2.273, 4.828], [7.639, 8.022, 9.322], [8.571, 1.817, 2.373], [6.19, 4.995, 2.329], [3.926, 4.078, 3.937], [1.772, 8.422, 6.684], [11.022, 9.003, 8.513], [2.842, 4.037, 1.561], [8.099, 10.589, 9.404], [3.936, 10.635, 8.028], [6.662, 1.412, 7.126], [10.932, 3.872, 5.863], [7.912, 6.635, 1.114], [7.156, 6.965, 6.949], [3.543, 1.461, 6.074], [10.443, 2.893, 0.891], [2.278, 6.396, 8.778], [8.166, 1.956, 5.028], [6.671, 5.601, 9.152], [7.908, 9.781, 1.2], [2.544, 5.949, 6.207], [1.361, 7.371, 4.318], [5.441, 2.619, 0.78], [11.205, 6.548, 6.437], [10.077, 0.44, 11.027], [10.138, 0.746, 8.086], [2.088, 8.606, 2.108], [9.198, 6.104, 8.284], [8.832, 4.446, 2.377], [8.469, 3.178, 7.414], [1.264, 2.058, 7.464], [3.388, 11.239, 10.585], [3.144, 8.791, 9.78], [4.68, 10.267, 5.348], [4.372, 7.513, 7.407], [7.515, 11.052, 3.55], [5.624, 9.42, 2.798], [6.41, 3.794, 5.736], [6.498, 8.41, 4.951], [10.761, 8.448, 1.49], [1.328, 7.373, 11.153], [1.1, 9.975, 0.138], [3.863, 8.181, 4.15], [3.092, 6.255, 2.655], [3.8, 1.396, 2.485], [7.424, 4.156, 0.196], [1.281, 4.564, 3.73], [6.145, 1.994, 3.329], [1.247, 1.274, 0.313], [11.227, 2.505, 9.721], [6.621, 9.539, 7.409], [5.588, 3.369, 9.679], [6.083, 0.229, 1.384], [10.709, 2.838, 3.446], [1.307, 11.174, 5.964], [8.882, 8.847, 6.263], [7.519, 1.714, 10.406], [4.29, 4.97, 8.05]], "Si": [[0.242, 1.433, 8.521], [1.778, 11.201, 10.707], [3.39, 6.269, 7.581], [0.405, 3.46, 4.58], [5.328, 1.525, 1.98], [4.062, 10.076, 9.537], [7.667, 6.617, 8.443], [6.824, 10.32, 2.256], [1.913, 1.327, 6.15], [7.338, 8.466, 6.335], [0.942, 8.528, 0.925], [10.937, 1.784, 11.15], [7.374, 2.671, 6.325], [2.579, 7.669, 3.319], [2.724, 4.736, 3.059], [5.175, 9.114, 4.346], [9.639, 3.052, 2.297], [5.235, 4.92, 9.336], [7.626, 5.145, 1.495], [1.336, 7.023, 5.915], [6.969, 9.472, 8.999], [6.587, 2.925, 10.862], [7.663, 1.365, 3.652]], "Zn": [[5.083, 0.352, 6.767], [5.879, 4.414, 4.122], [3.646, 9.128, 6.735], [9.827, 4.687, 7.104], [8.135, 0.062, 11.287], [3.708, 2.233, 4.373], [1.249, 7.982, 9.157], [2.502, 2.223, 1.342], [8.223, 1.41, 8.478], [4.675, 4.749, 1.118], [3.115, 6.904, 10.512], [9.008, 8.087, 1.221], [10.057, 10.431, 9.33], [9.998, 7.711, 7.273], [0.572, 9.907, 7.024]]}}, "structure_relaxed_by_dft": {"cubic_cell_side_angstrom": 11.22, "positions_angstrom": {"O": [[4.458, 5.486, 10.597], [1.101, 0.207, 9.177], [5.634, 9.792, 9.856], [1.579, 2.237, 4.764], [7.579, 7.956, 9.292], [8.502, 1.771, 2.346], [6.134, 4.989, 2.322], [3.913, 4.096, 3.925], [1.668, 8.361, 6.622], [10.94, 8.954, 8.476], [2.814, 4.0, 1.564], [8.078, 10.524, 9.35], [3.915, 10.565, 7.988], [6.656, 1.392, 7.097], [10.843, 3.767, 5.821], [7.877, 6.605, 1.118], [7.162, 6.925, 6.901], [3.591, 1.483, 6.069], [10.331, 2.905, 0.846], [2.237, 6.362, 8.7], [8.135, 1.949, 5.004], [6.602, 5.537, 9.061], [7.86, 9.7, 1.2], [2.464, 5.888, 6.127], [1.289, 7.344, 4.25], [5.403, 2.606, 0.778], [11.043, 6.459, 6.337], [10.014, 0.435, 10.949], [10.115, 0.708, 7.961], [2.115, 8.626, 2.1], [9.163, 6.052, 8.294], [8.752, 4.4, 2.405], [8.445, 3.179, 7.395], [1.299, 2.094, 7.392], [3.395, 11.188, 10.542], [3.151, 8.721, 9.745], [4.643, 10.223, 5.305], [4.308, 7.458, 7.284], [7.439, 10.952, 3.553], [5.552, 9.319, 2.767], [6.374, 3.783, 5.716], [6.476, 8.366, 4.916], [10.709, 8.468, 1.517], [1.314, 7.328, 11.105], [1.101, 9.929, 0.101], [3.818, 8.103, 4.178], [3.041, 6.238, 2.615], [3.757, 1.371, 2.5], [7.365, 4.143, 0.192], [1.252, 4.544, 3.717], [6.087, 1.973, 3.328], [1.223, 1.299, 0.29], [11.117, 2.504, 9.611], [6.594, 9.483, 7.368], [5.549, 3.301, 9.582], [6.032, 0.214, 1.375], [10.674, 2.76, 3.383], [1.381, 11.091, 5.959], [8.876, 8.817, 6.216], [7.499, 1.699, 10.351], [4.225, 4.901, 7.95]], "Si": [[0.26, 1.444, 8.415], [1.782, 11.168, 10.629], [3.333, 6.208, 7.491], [0.413, 3.392, 4.537], [5.274, 1.506, 1.97], [4.053, 10.019, 9.501], [7.627, 6.555, 8.41], [6.76, 10.224, 2.244], [1.966, 1.333, 6.106], [7.327, 8.432, 6.291], [0.956, 8.511, 0.931], [10.851, 1.799, 11.048], [7.352, 2.668, 6.306], [2.547, 7.644, 3.297], [2.693, 4.721, 3.047], [5.13, 9.046, 4.328], [9.567, 3.013, 2.275], [5.17, 4.844, 9.237], [7.573, 5.117, 1.5], [1.255, 6.961, 5.84], [6.943, 9.419, 8.961], [6.545, 2.899, 10.784], [7.608, 1.339, 3.645]], "Zn": [[5.099, 0.329, 6.748], [5.853, 4.461, 4.123], [3.538, 9.095, 6.683], [9.81, 4.676, 7.059], [8.077, 0.063, 0.026], [3.802, 2.248, 4.378], [1.266, 7.983, 9.107], [2.424, 2.19, 1.419], [8.217, 1.374, 8.424], [4.639, 4.686, 1.101], [3.079, 6.818, 10.451], [8.983, 8.035, 1.242], [10.033, 10.381, 9.323], [9.933, 7.653, 7.296], [0.461, 9.866, 6.927]]}}, "run_times": ["melt and quench on the learned potential PET-MAD-S 1.6 (with VASP's single points, to correct its pressure), 6 runs (99 to 101 atoms): 1,530 to 3,517 s each on 16 vCPUs (AMD EPYC, Intel Xeon).", "r²SCAN+rVV10 relaxation in VASP, 6 runs (99 to 101 atoms): 817 to 1,442 s each on 16 vCPUs (AMD EPYC, Intel Xeon).", "r²SCAN response to a field in VASP, 4 runs (99 to 101 atoms): 726 to 1,351 s each on 16 vCPUs (AMD EPYC, Intel Xeon).", "r²SCAN+rVV10 force constants in VASP, 4 runs (99 to 101 atoms): 968 to 1,471 s each on 16 vCPUs (AMD EPYC, Intel Xeon).", "r²SCAN+rVV10 elastic constants in VASP, 6 runs (99 to 101 atoms): 1,432 to 2,009 s each on 16 vCPUs (AMD EPYC, Intel Xeon).", "HSE06 levels in VASP, 4 runs (99 to 101 atoms): 157 to 214 s each on 16 vCPUs (AMD EPYC, Intel Xeon).", "r²SCAN optical spectrum in VASP, 4 runs (99 to 101 atoms): 769 to 1,640 s each on 16 vCPUs (AMD EPYC, Intel Xeon)."]}